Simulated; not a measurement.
{"series": "A film of a polar (Pca2₁) fluorite-type crystal (001), 8 cation planes thick, at the polar bulk's lattice, on Ti-ended TiN(111) and under Mo(110)", "what_changes": "the film", "about": "These values are gathered from the members' own records, and the series may have further members that aren't given here. A pair of members is compared in the methods that have both. The methods disagree on it if two put it in opposite orders, each by more than any stated margin, and it's otherwise too close to tell if one is within that margin. Signs are counted likewise. A percentage is null where the mean size is within the margin. Agreement between methods doesn't show that they're right.", "quantities": [{"quantity": "the electron barrier at the top electrode, with the polarisation pointing towards it, with HSE06's band edges, in eV", "methods_and_checks": ["Each is a shorted, periodic stack at 0 K, relaxed in r²SCAN+rVV10 in VASP from one domain, with interfaces that the learned potential PET-MAD proposed. The other methods are single points on that structure. The electrodes are strained onto the film, by amounts and in cells that can differ between members. An alloy is one ordered arrangement. A stack with an electrode of pure Fe, Co or Ni has collinear spin, and any other has no spin, even if it's magnetic. A barrier is the distance from the Fermi level to the film's band edge, extrapolated to its outermost cations along the straight line of the electrostatic potential at its middle's atoms, whose slope is the field. In a polar (001) fluorite that line is fitted with a tail from each face, which falls to 31% a plane, so its field is the one that the middle would have without the faces' distortions. The values with HSE06's edges are r²SCAN+rVV10's, moved by HSE06's shift of the edge in the film's bulk, so for one bulk their changes are r²SCAN+rVV10's own. These ideal interfaces miss our marks against measured ones, which are rough, oxidised and full of defects. Our 52 barriers with HSE06's edges are a mean of 0.6 eV (28%) off, counting three that we couldn't calculate as wholly wrong, and their changes between electrodes 0.47 eV (94%), with 71% of signs right. In GaN the Fermi level always came out too near the valence band, by up to 1.2 eV. In our own tests, HSE06 in the whole stack differed from its edges alone by a mean of 0.15 eV, and by up to 0.7 (25%). An electrode twice as thick moved two stacks' barriers by up to 0.07 eV (3%), and Quantum ESPRESSO matched VASP's PBEsol barriers to a mean of 0.01 eV (under 1%). Faces of nearly the same energy can have very different barriers, and the search can miss a lower one. Between HfO₂, Hf₀.₅Zr₀.₅O₂ and ZrO₂ on one electrode, beyond the usual shift between those films, 30% of the barriers differed by over 0.25 eV (14% of their mean), and the worst by 2.5 eV, which can reverse the change on switching. So such a difference may come from the face that was found, and not from the film or electrode."], "members": [{"member": "Hf₀.₅Zr₀.₅O₂", "note": "Its cell has 79 Å², with an electrode strained by up to 3%. The film is reconstructed at the face that the polarisation points towards, which can move a barrier by several tenths of an eV.", "HSE06's edges on r²SCAN+rVV10's line-up": 2.05}, {"member": "ZrO₂", "note": "Its cell has 80 Å², with an electrode strained by up to 3%. The film is reconstructed at the face that the polarisation points towards, which can move a barrier by several tenths of an eV. It has doubts on carriers that may spill into the film in r²SCAN+rVV10 and a barrier that electrons in the film probably pin.", "HSE06's edges on r²SCAN+rVV10's line-up": 1.92}]}, {"quantity": "the electron barrier at the top electrode, with the polarisation pointing towards it, in eV", "methods_and_checks": ["Each is a shorted, periodic stack at 0 K, relaxed in r²SCAN+rVV10 in VASP from one domain, with interfaces that the learned potential PET-MAD proposed. The other methods are single points on that structure. The electrodes are strained onto the film, by amounts and in cells that can differ between members. An alloy is one ordered arrangement. A stack with an electrode of pure Fe, Co or Ni has collinear spin, and any other has no spin, even if it's magnetic. A barrier is the distance from the Fermi level to the film's band edge, extrapolated to its outermost cations along the straight line of the electrostatic potential at its middle's atoms, whose slope is the field. In a polar (001) fluorite that line is fitted with a tail from each face, which falls to 31% a plane, so its field is the one that the middle would have without the faces' distortions. These ideal interfaces miss our marks against measured ones, which are rough, oxidised and full of defects. Our 52 barriers with HSE06's edges are a mean of 0.6 eV (28%) off, counting three that we couldn't calculate as wholly wrong, and their changes between electrodes 0.47 eV (94%), with 71% of signs right. In GaN the Fermi level always came out too near the valence band, by up to 1.2 eV. In our own tests, HSE06 in the whole stack differed from its edges alone by a mean of 0.15 eV, and by up to 0.7 (25%). An electrode twice as thick moved two stacks' barriers by up to 0.07 eV (3%), and Quantum ESPRESSO matched VASP's PBEsol barriers to a mean of 0.01 eV (under 1%). Faces of nearly the same energy can have very different barriers, and the search can miss a lower one. Between HfO₂, Hf₀.₅Zr₀.₅O₂ and ZrO₂ on one electrode, beyond the usual shift between those films, 30% of the barriers differed by over 0.25 eV (14% of their mean), and the worst by 2.5 eV, which can reverse the change on switching. So such a difference may come from the face that was found, and not from the film or electrode."], "members": [{"member": "Hf₀.₅Zr₀.₅O₂", "note": "Its cell has 79 Å², with an electrode strained by up to 3%. The film is reconstructed at the face that the polarisation points towards, which can move a barrier by several tenths of an eV.", "r²SCAN+rVV10": 1.62, "PBEsol": 1.4, "LDA": 1.35, "RPBE": 1.47, "TASK": 1.94}, {"member": "ZrO₂", "note": "Its cell has 80 Å², with an electrode strained by up to 3%. The film is reconstructed at the face that the polarisation points towards, which can move a barrier by several tenths of an eV. It has doubts on carriers that may spill into the film in r²SCAN+rVV10 and a barrier that electrons in the film probably pin.", "r²SCAN+rVV10": 1.51, "PBEsol": 1.29, "LDA": 1.24, "RPBE": 1.35, "TASK": 1.79}], "agreement": {"margin": 0.05, "all methods": {"on_each_member's_sign": {"agree": 2, "disagree": 0}, "on_each_pair's_order": {"agree": 1, "disagree": 0}}, "PBEsol against r²SCAN+rVV10": {"on_each_member's_sign": {"agree": 2, "disagree": 0}, "on_each_pair's_order": {"agree": 1, "disagree": 0}, "mean_difference": -0.22, "mean_absolute_difference_as_percent_of_the_mean_size": 14.1, "mean_absolute_difference_in_changes_between_members_as_percent_of_their_mean_size": 0.0}, "LDA against r²SCAN+rVV10": {"on_each_member's_sign": {"agree": 2, "disagree": 0}, "on_each_pair's_order": {"agree": 1, "disagree": 0}, "mean_difference": -0.27, "mean_absolute_difference_as_percent_of_the_mean_size": 17.3, "mean_absolute_difference_in_changes_between_members_as_percent_of_their_mean_size": 0.0}, "RPBE against r²SCAN+rVV10": {"on_each_member's_sign": {"agree": 2, "disagree": 0}, "on_each_pair's_order": {"agree": 1, "disagree": 0}, "mean_difference": -0.155, "mean_absolute_difference_as_percent_of_the_mean_size": 9.9, "mean_absolute_difference_in_changes_between_members_as_percent_of_their_mean_size": 9.1}, "TASK against r²SCAN+rVV10": {"on_each_member's_sign": {"agree": 2, "disagree": 0}, "on_each_pair's_order": {"agree": 1, "disagree": 0}, "mean_difference": 0.3, "mean_absolute_difference_as_percent_of_the_mean_size": 19.2, "mean_absolute_difference_in_changes_between_members_as_percent_of_their_mean_size": 36.4}}}, {"quantity": "the electron barrier at the top electrode, with the polarisation pointing away from it, with HSE06's band edges, in eV", "methods_and_checks": ["Each is a shorted, periodic stack at 0 K, relaxed in r²SCAN+rVV10 in VASP from one domain, with interfaces that the learned potential PET-MAD proposed. The other methods are single points on that structure. The electrodes are strained onto the film, by amounts and in cells that can differ between members. An alloy is one ordered arrangement. A stack with an electrode of pure Fe, Co or Ni has collinear spin, and any other has no spin, even if it's magnetic. A barrier is the distance from the Fermi level to the film's band edge, extrapolated to its outermost cations along the straight line of the electrostatic potential at its middle's atoms, whose slope is the field. In a polar (001) fluorite that line is fitted with a tail from each face, which falls to 31% a plane, so its field is the one that the middle would have without the faces' distortions. The values with HSE06's edges are r²SCAN+rVV10's, moved by HSE06's shift of the edge in the film's bulk, so for one bulk their changes are r²SCAN+rVV10's own. These ideal interfaces miss our marks against measured ones, which are rough, oxidised and full of defects. Our 52 barriers with HSE06's edges are a mean of 0.6 eV (28%) off, counting three that we couldn't calculate as wholly wrong, and their changes between electrodes 0.47 eV (94%), with 71% of signs right. In GaN the Fermi level always came out too near the valence band, by up to 1.2 eV. In our own tests, HSE06 in the whole stack differed from its edges alone by a mean of 0.15 eV, and by up to 0.7 (25%). An electrode twice as thick moved two stacks' barriers by up to 0.07 eV (3%), and Quantum ESPRESSO matched VASP's PBEsol barriers to a mean of 0.01 eV (under 1%). Faces of nearly the same energy can have very different barriers, and the search can miss a lower one. Between HfO₂, Hf₀.₅Zr₀.₅O₂ and ZrO₂ on one electrode, beyond the usual shift between those films, 30% of the barriers differed by over 0.25 eV (14% of their mean), and the worst by 2.5 eV, which can reverse the change on switching. So such a difference may come from the face that was found, and not from the film or electrode."], "members": [{"member": "Hf₀.₅Zr₀.₅O₂", "note": "Its cell has 79 Å², with an electrode strained by up to 3%. The film is reconstructed at the face that the polarisation points towards, which can move a barrier by several tenths of an eV.", "HSE06's edges on r²SCAN+rVV10's line-up": 1.91}, {"member": "ZrO₂", "note": "Its cell has 80 Å², with an electrode strained by up to 3%. The film is reconstructed at the face that the polarisation points towards, which can move a barrier by several tenths of an eV. It has doubts on carriers that may spill into the film in r²SCAN+rVV10 and a barrier that electrons in the film probably pin.", "HSE06's edges on r²SCAN+rVV10's line-up": 1.75}]}, {"quantity": "the electron barrier at the top electrode, with the polarisation pointing away from it, in eV", "methods_and_checks": ["Each is a shorted, periodic stack at 0 K, relaxed in r²SCAN+rVV10 in VASP from one domain, with interfaces that the learned potential PET-MAD proposed. The other methods are single points on that structure. The electrodes are strained onto the film, by amounts and in cells that can differ between members. An alloy is one ordered arrangement. A stack with an electrode of pure Fe, Co or Ni has collinear spin, and any other has no spin, even if it's magnetic. A barrier is the distance from the Fermi level to the film's band edge, extrapolated to its outermost cations along the straight line of the electrostatic potential at its middle's atoms, whose slope is the field. In a polar (001) fluorite that line is fitted with a tail from each face, which falls to 31% a plane, so its field is the one that the middle would have without the faces' distortions. These ideal interfaces miss our marks against measured ones, which are rough, oxidised and full of defects. Our 52 barriers with HSE06's edges are a mean of 0.6 eV (28%) off, counting three that we couldn't calculate as wholly wrong, and their changes between electrodes 0.47 eV (94%), with 71% of signs right. In GaN the Fermi level always came out too near the valence band, by up to 1.2 eV. In our own tests, HSE06 in the whole stack differed from its edges alone by a mean of 0.15 eV, and by up to 0.7 (25%). An electrode twice as thick moved two stacks' barriers by up to 0.07 eV (3%), and Quantum ESPRESSO matched VASP's PBEsol barriers to a mean of 0.01 eV (under 1%). Faces of nearly the same energy can have very different barriers, and the search can miss a lower one. Between HfO₂, Hf₀.₅Zr₀.₅O₂ and ZrO₂ on one electrode, beyond the usual shift between those films, 30% of the barriers differed by over 0.25 eV (14% of their mean), and the worst by 2.5 eV, which can reverse the change on switching. So such a difference may come from the face that was found, and not from the film or electrode."], "members": [{"member": "Hf₀.₅Zr₀.₅O₂", "note": "Its cell has 79 Å², with an electrode strained by up to 3%. The film is reconstructed at the face that the polarisation points towards, which can move a barrier by several tenths of an eV.", "r²SCAN+rVV10": 1.49, "PBEsol": 1.26, "LDA": 1.21, "RPBE": 1.32, "TASK": 1.77}, {"member": "ZrO₂", "note": "Its cell has 80 Å², with an electrode strained by up to 3%. The film is reconstructed at the face that the polarisation points towards, which can move a barrier by several tenths of an eV. It has doubts on carriers that may spill into the film in r²SCAN+rVV10 and a barrier that electrons in the film probably pin.", "r²SCAN+rVV10": 1.34, "PBEsol": 1.12, "LDA": 1.09, "RPBE": 1.17, "TASK": 1.59}], "agreement": {"margin": 0.05, "all methods": {"on_each_member's_sign": {"agree": 2, "disagree": 0}, "on_each_pair's_order": {"agree": 1, "disagree": 0}}, "PBEsol against r²SCAN+rVV10": {"on_each_member's_sign": {"agree": 2, "disagree": 0}, "on_each_pair's_order": {"agree": 1, "disagree": 0}, "mean_difference": -0.225, "mean_absolute_difference_as_percent_of_the_mean_size": 15.9, "mean_absolute_difference_in_changes_between_members_as_percent_of_their_mean_size": 6.7}, "LDA against r²SCAN+rVV10": {"on_each_member's_sign": {"agree": 2, "disagree": 0}, "on_each_pair's_order": {"agree": 1, "disagree": 0}, "mean_difference": -0.265, "mean_absolute_difference_as_percent_of_the_mean_size": 18.7, "mean_absolute_difference_in_changes_between_members_as_percent_of_their_mean_size": 20.0}, "RPBE against r²SCAN+rVV10": {"on_each_member's_sign": {"agree": 2, "disagree": 0}, "on_each_pair's_order": {"agree": 1, "disagree": 0}, "mean_difference": -0.17, "mean_absolute_difference_as_percent_of_the_mean_size": 12.0, "mean_absolute_difference_in_changes_between_members_as_percent_of_their_mean_size": 0.0}, "TASK against r²SCAN+rVV10": {"on_each_member's_sign": {"agree": 2, "disagree": 0}, "on_each_pair's_order": {"agree": 1, "disagree": 0}, "mean_difference": 0.265, "mean_absolute_difference_as_percent_of_the_mean_size": 18.7, "mean_absolute_difference_in_changes_between_members_as_percent_of_their_mean_size": 20.0}}}, {"quantity": "the upward polarisation in the film's middle, as a share of the bulk's at the same strain, after relaxing from the upward state", "methods_and_checks": ["Each is a shorted, periodic stack at 0 K, relaxed in r²SCAN+rVV10 in VASP from one domain, with interfaces that the learned potential PET-MAD proposed. The other methods are single points on that structure. The electrodes are strained onto the film, by amounts and in cells that can differ between members. An alloy is one ordered arrangement. A stack with an electrode of pure Fe, Co or Ni has collinear spin, and any other has no spin, even if it's magnetic. The barriers' changes on switching also miss our mark. Eight are a mean of 0.7 eV (130%) from measured ones, which is worse than guessing no change. SrRuO₃'s screening length on BaTiO₃ is 2.1 and 3.4 times two measured ones. An electrode twice as thick moved two stacks' changes by 0.05 eV (14 and 10%). Faces of nearly the same energy can have very different barriers, and the search can miss a lower one. Between HfO₂, Hf₀.₅Zr₀.₅O₂ and ZrO₂ on one electrode, beyond the usual shift between those films, 30% of the barriers differed by over 0.25 eV (14% of their mean), and the worst by 2.5 eV, which can reverse the change on switching. So such a difference may come from the face that was found, and not from the film or electrode."], "members": [{"member": "Hf₀.₅Zr₀.₅O₂", "note": "Its cell has 79 Å², with an electrode strained by up to 3%. The film is reconstructed at the face that the polarisation points towards, which can move a barrier by several tenths of an eV.", "r²SCAN+rVV10": 1.1}, {"member": "ZrO₂", "note": "Its cell has 80 Å², with an electrode strained by up to 3%. The film is reconstructed at the face that the polarisation points towards, which can move a barrier by several tenths of an eV. It has doubts on carriers that may spill into the film in r²SCAN+rVV10 and a barrier that electrons in the film probably pin.", "r²SCAN+rVV10": 1.09}]}, {"quantity": "the downward polarisation in the film's middle, as a share of the bulk's at the same strain, after relaxing from the downward state", "methods_and_checks": ["Each is a shorted, periodic stack at 0 K, relaxed in r²SCAN+rVV10 in VASP from one domain, with interfaces that the learned potential PET-MAD proposed. The other methods are single points on that structure. The electrodes are strained onto the film, by amounts and in cells that can differ between members. An alloy is one ordered arrangement. A stack with an electrode of pure Fe, Co or Ni has collinear spin, and any other has no spin, even if it's magnetic. The barriers' changes on switching also miss our mark. Eight are a mean of 0.7 eV (130%) from measured ones, which is worse than guessing no change. SrRuO₃'s screening length on BaTiO₃ is 2.1 and 3.4 times two measured ones. An electrode twice as thick moved two stacks' changes by 0.05 eV (14 and 10%). Faces of nearly the same energy can have very different barriers, and the search can miss a lower one. Between HfO₂, Hf₀.₅Zr₀.₅O₂ and ZrO₂ on one electrode, beyond the usual shift between those films, 30% of the barriers differed by over 0.25 eV (14% of their mean), and the worst by 2.5 eV, which can reverse the change on switching. So such a difference may come from the face that was found, and not from the film or electrode."], "members": [{"member": "Hf₀.₅Zr₀.₅O₂", "note": "Its cell has 79 Å², with an electrode strained by up to 3%. The film is reconstructed at the face that the polarisation points towards, which can move a barrier by several tenths of an eV.", "r²SCAN+rVV10": 0.8}, {"member": "ZrO₂", "note": "Its cell has 80 Å², with an electrode strained by up to 3%. The film is reconstructed at the face that the polarisation points towards, which can move a barrier by several tenths of an eV. It has doubts on carriers that may spill into the film in r²SCAN+rVV10 and a barrier that electrons in the film probably pin.", "r²SCAN+rVV10": 0.74}]}, {"quantity": "the top electrode's electron barrier with the polarisation pointing away from it, less that with it pointing towards it, in eV", "methods_and_checks": ["Each is a shorted, periodic stack at 0 K, relaxed in r²SCAN+rVV10 in VASP from one domain, with interfaces that the learned potential PET-MAD proposed. The other methods are single points on that structure. The electrodes are strained onto the film, by amounts and in cells that can differ between members. An alloy is one ordered arrangement. A stack with an electrode of pure Fe, Co or Ni has collinear spin, and any other has no spin, even if it's magnetic. A barrier is the distance from the Fermi level to the film's band edge, extrapolated to its outermost cations along the straight line of the electrostatic potential at its middle's atoms, whose slope is the field. In a polar (001) fluorite that line is fitted with a tail from each face, which falls to 31% a plane, so its field is the one that the middle would have without the faces' distortions. A cubic electrode on a perovskite starts from one registry in both polarities, and otherwise each polarity has its own lowest interfaces. A change in their bonding can outweigh the imperfect screening, and reverse the sign. The barriers' changes on switching also miss our mark. Eight are a mean of 0.7 eV (130%) from measured ones, which is worse than guessing no change. SrRuO₃'s screening length on BaTiO₃ is 2.1 and 3.4 times two measured ones. An electrode twice as thick moved two stacks' changes by 0.05 eV (14 and 10%). Faces of nearly the same energy can have very different barriers, and the search can miss a lower one. Between HfO₂, Hf₀.₅Zr₀.₅O₂ and ZrO₂ on one electrode, beyond the usual shift between those films, 30% of the barriers differed by over 0.25 eV (14% of their mean), and the worst by 2.5 eV, which can reverse the change on switching. So such a difference may come from the face that was found, and not from the film or electrode."], "members": [{"member": "Hf₀.₅Zr₀.₅O₂", "note": "Its cell has 79 Å², with an electrode strained by up to 3%. The film is reconstructed at the face that the polarisation points towards, which can move a barrier by several tenths of an eV.", "r²SCAN+rVV10": -0.14, "PBEsol": -0.14, "LDA": -0.14, "RPBE": -0.15, "TASK": -0.17}, {"member": "ZrO₂", "note": "Its cell has 80 Å², with an electrode strained by up to 3%. The film is reconstructed at the face that the polarisation points towards, which can move a barrier by several tenths of an eV. It has doubts on carriers that may spill into the film in r²SCAN+rVV10 and a barrier that electrons in the film probably pin.", "r²SCAN+rVV10": -0.17, "PBEsol": -0.17, "LDA": -0.16, "RPBE": -0.17, "TASK": -0.2}], "agreement": {"margin": 0.05, "all methods": {"on_each_member's_sign": {"agree": 2, "disagree": 0}, "on_each_pair's_order": {"agree": 0, "disagree": 0, "too_close_to_tell": 1}}, "PBEsol against r²SCAN+rVV10": {"on_each_member's_sign": {"agree": 2, "disagree": 0}, "on_each_pair's_order": {"agree": 0, "disagree": 0, "too_close_to_tell": 1}, "mean_difference": 0.0, "mean_absolute_difference_as_percent_of_the_mean_size": 0.0, "mean_absolute_difference_in_changes_between_members_as_percent_of_their_mean_size": null}, "LDA against r²SCAN+rVV10": {"on_each_member's_sign": {"agree": 2, "disagree": 0}, "on_each_pair's_order": {"agree": 0, "disagree": 0, "too_close_to_tell": 1}, "mean_difference": 0.005, "mean_absolute_difference_as_percent_of_the_mean_size": 3.2, "mean_absolute_difference_in_changes_between_members_as_percent_of_their_mean_size": null}, "RPBE against r²SCAN+rVV10": {"on_each_member's_sign": {"agree": 2, "disagree": 0}, "on_each_pair's_order": {"agree": 0, "disagree": 0, "too_close_to_tell": 1}, "mean_difference": -0.005, "mean_absolute_difference_as_percent_of_the_mean_size": 3.2, "mean_absolute_difference_in_changes_between_members_as_percent_of_their_mean_size": null}, "TASK against r²SCAN+rVV10": {"on_each_member's_sign": {"agree": 2, "disagree": 0}, "on_each_pair's_order": {"agree": 0, "disagree": 0, "too_close_to_tell": 1}, "mean_difference": -0.03, "mean_absolute_difference_as_percent_of_the_mean_size": 19.4, "mean_absolute_difference_in_changes_between_members_as_percent_of_their_mean_size": null}}}, {"quantity": "the top electrode's effective screening length, in Å", "methods_and_checks": ["Each is a shorted, periodic stack at 0 K, relaxed in r²SCAN+rVV10 in VASP from one domain, with interfaces that the learned potential PET-MAD proposed. The other methods are single points on that structure. The electrodes are strained onto the film, by amounts and in cells that can differ between members. An alloy is one ordered arrangement. A stack with an electrode of pure Fe, Co or Ni has collinear spin, and any other has no spin, even if it's magnetic. A barrier is the distance from the Fermi level to the film's band edge, extrapolated to its outermost cations along the straight line of the electrostatic potential at its middle's atoms, whose slope is the field. In a polar (001) fluorite that line is fitted with a tail from each face, which falls to 31% a plane, so its field is the one that the middle would have without the faces' distortions. The effective screening length is ε₀ times the barrier's change on switching, over the displacement field's. A cubic electrode on a perovskite starts from one registry in both polarities, and otherwise each polarity has its own lowest interfaces. A change in their bonding can outweigh the imperfect screening, and reverse the sign. The barriers' changes on switching also miss our mark. Eight are a mean of 0.7 eV (130%) from measured ones, which is worse than guessing no change. SrRuO₃'s screening length on BaTiO₃ is 2.1 and 3.4 times two measured ones. An electrode twice as thick moved two stacks' changes by 0.05 eV (14 and 10%). Faces of nearly the same energy can have very different barriers, and the search can miss a lower one. Between HfO₂, Hf₀.₅Zr₀.₅O₂ and ZrO₂ on one electrode, beyond the usual shift between those films, 30% of the barriers differed by over 0.25 eV (14% of their mean), and the worst by 2.5 eV, which can reverse the change on switching. So such a difference may come from the face that was found, and not from the film or electrode."], "members": [{"member": "Hf₀.₅Zr₀.₅O₂", "note": "Its cell has 79 Å², with an electrode strained by up to 3%. The film is reconstructed at the face that the polarisation points towards, which can move a barrier by several tenths of an eV.", "r²SCAN+rVV10": -0.012}, {"member": "ZrO₂", "note": "Its cell has 80 Å², with an electrode strained by up to 3%. The film is reconstructed at the face that the polarisation points towards, which can move a barrier by several tenths of an eV. It has doubts on carriers that may spill into the film in r²SCAN+rVV10 and a barrier that electrons in the film probably pin.", "r²SCAN+rVV10": -0.015}]}, {"quantity": "the built-in voltage, as the top's electron barrier less the bottom's at no displacement field, in V", "methods_and_checks": ["Each is a shorted, periodic stack at 0 K, relaxed in r²SCAN+rVV10 in VASP from one domain, with interfaces that the learned potential PET-MAD proposed. The other methods are single points on that structure. The electrodes are strained onto the film, by amounts and in cells that can differ between members. An alloy is one ordered arrangement. A stack with an electrode of pure Fe, Co or Ni has collinear spin, and any other has no spin, even if it's magnetic. A barrier is the distance from the Fermi level to the film's band edge, extrapolated to its outermost cations along the straight line of the electrostatic potential at its middle's atoms, whose slope is the field. In a polar (001) fluorite that line is fitted with a tail from each face, which falls to 31% a plane, so its field is the one that the middle would have without the faces' distortions. The four built-in voltages that we checked against measurements were a mean of 1.3 V (about 190%) off, and two had the wrong sign. Faces of nearly the same energy can have very different barriers, and the search can miss a lower one. Between HfO₂, Hf₀.₅Zr₀.₅O₂ and ZrO₂ on one electrode, beyond the usual shift between those films, 30% of the barriers differed by over 0.25 eV (14% of their mean), and the worst by 2.5 eV, which can reverse the change on switching. So such a difference may come from the face that was found, and not from the film or electrode."], "members": [{"member": "Hf₀.₅Zr₀.₅O₂", "note": "Its cell has 79 Å², with an electrode strained by up to 3%. The film is reconstructed at the face that the polarisation points towards, which can move a barrier by several tenths of an eV.", "r²SCAN+rVV10": 0.9, "PBEsol": 0.79, "LDA": 0.78, "RPBE": 0.84, "TASK": 1.01}, {"member": "ZrO₂", "note": "Its cell has 80 Å², with an electrode strained by up to 3%. The film is reconstructed at the face that the polarisation points towards, which can move a barrier by several tenths of an eV. It has doubts on carriers that may spill into the film in r²SCAN+rVV10 and a barrier that electrons in the film probably pin.", "r²SCAN+rVV10": 0.93, "PBEsol": 0.78, "LDA": 0.75, "RPBE": 0.83, "TASK": 1.12}], "agreement": {"margin": 0.05, "all methods": {"on_each_member's_sign": {"agree": 2, "disagree": 0}, "on_each_pair's_order": {"agree": 0, "disagree": 0, "too_close_to_tell": 1}}, "PBEsol against r²SCAN+rVV10": {"on_each_member's_sign": {"agree": 2, "disagree": 0}, "on_each_pair's_order": {"agree": 0, "disagree": 0, "too_close_to_tell": 1}, "mean_difference": -0.13, "mean_absolute_difference_as_percent_of_the_mean_size": 14.2, "mean_absolute_difference_in_changes_between_members_as_percent_of_their_mean_size": null}, "LDA against r²SCAN+rVV10": {"on_each_member's_sign": {"agree": 2, "disagree": 0}, "on_each_pair's_order": {"agree": 0, "disagree": 0, "too_close_to_tell": 1}, "mean_difference": -0.15, "mean_absolute_difference_as_percent_of_the_mean_size": 16.4, "mean_absolute_difference_in_changes_between_members_as_percent_of_their_mean_size": null}, "RPBE against r²SCAN+rVV10": {"on_each_member's_sign": {"agree": 2, "disagree": 0}, "on_each_pair's_order": {"agree": 0, "disagree": 0, "too_close_to_tell": 1}, "mean_difference": -0.08, "mean_absolute_difference_as_percent_of_the_mean_size": 8.7, "mean_absolute_difference_in_changes_between_members_as_percent_of_their_mean_size": null}, "TASK against r²SCAN+rVV10": {"on_each_member's_sign": {"agree": 2, "disagree": 0}, "on_each_pair's_order": {"agree": 0, "disagree": 0, "too_close_to_tell": 1}, "mean_difference": 0.15, "mean_absolute_difference_as_percent_of_the_mean_size": 16.4, "mean_absolute_difference_in_changes_between_members_as_percent_of_their_mean_size": null}}}, {"quantity": "the energy polarised upwards less downwards, in J/m²", "methods_and_checks": ["Each is a shorted, periodic stack at 0 K, relaxed in r²SCAN+rVV10 in VASP from one domain, with interfaces that the learned potential PET-MAD proposed. The other methods are single points on that structure. The electrodes are strained onto the film, by amounts and in cells that can differ between members. An alloy is one ordered arrangement. A stack with an electrode of pure Fe, Co or Ni has collinear spin, and any other has no spin, even if it's magnetic. These energies have no measured values to be checked against. Faces of nearly the same energy can have very different barriers, and the search can miss a lower one. Between HfO₂, Hf₀.₅Zr₀.₅O₂ and ZrO₂ on one electrode, beyond the usual shift between those films, 30% of the barriers differed by over 0.25 eV (14% of their mean), and the worst by 2.5 eV, which can reverse the change on switching. So such a difference may come from the face that was found, and not from the film or electrode."], "members": [{"member": "Hf₀.₅Zr₀.₅O₂", "note": "Its cell has 79 Å², with an electrode strained by up to 3%. The film is reconstructed at the face that the polarisation points towards, which can move a barrier by several tenths of an eV.", "r²SCAN+rVV10": -0.62, "PBEsol": -0.48, "LDA": -0.4, "RPBE": -0.64}, {"member": "ZrO₂", "note": "Its cell has 80 Å², with an electrode strained by up to 3%. The film is reconstructed at the face that the polarisation points towards, which can move a barrier by several tenths of an eV. It has doubts on carriers that may spill into the film in r²SCAN+rVV10 and a barrier that electrons in the film probably pin.", "r²SCAN+rVV10": -0.67, "PBEsol": -0.54, "LDA": -0.46, "RPBE": -0.69}], "agreement": {"margin": 0.03, "all methods": {"on_each_member's_sign": {"agree": 2, "disagree": 0}, "on_each_pair's_order": {"agree": 1, "disagree": 0}}, "PBEsol against r²SCAN+rVV10": {"on_each_member's_sign": {"agree": 2, "disagree": 0}, "on_each_pair's_order": {"agree": 1, "disagree": 0}, "mean_difference": 0.135, "mean_absolute_difference_as_percent_of_the_mean_size": 20.9, "mean_absolute_difference_in_changes_between_members_as_percent_of_their_mean_size": 20.0}, "LDA against r²SCAN+rVV10": {"on_each_member's_sign": {"agree": 2, "disagree": 0}, "on_each_pair's_order": {"agree": 1, "disagree": 0}, "mean_difference": 0.215, "mean_absolute_difference_as_percent_of_the_mean_size": 33.3, "mean_absolute_difference_in_changes_between_members_as_percent_of_their_mean_size": 20.0}, "RPBE against r²SCAN+rVV10": {"on_each_member's_sign": {"agree": 2, "disagree": 0}, "on_each_pair's_order": {"agree": 1, "disagree": 0}, "mean_difference": -0.02, "mean_absolute_difference_as_percent_of_the_mean_size": 3.1, "mean_absolute_difference_in_changes_between_members_as_percent_of_their_mean_size": 0.0}}}]}